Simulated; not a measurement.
{"formula": "ZrS2", "space_group": "P6_3mc", "property": "point defect", "of": {"defect": "Nb on Zr's site"}, "method": {"name": "HSE06 supercell at one k-point, with the atoms held where r²SCAN+rVV10 left them after a search in PBEsol, and corrected for its size", "program": "VASP 6.6.1, with our DFT code for the band gap and the permittivities, and pydefect 0.10.1 for the correction"}, "notes": ["Charges from +1 to −1 were calculated, in a supercell of 54 atoms whose images lie 11.0 Å apart. There, at one mean-value k-point, away from Γ, VASP relaxed ten defect structures with PBEsol, and then, with r²SCAN+rVV10, the best at each charge that the defect held. A relaxation stops, often at its first step in the second functional, once it is predicted to gain under 4 meV more in the first or 8 meV in the second, and that gain is counted. One that runs out of steps may have up to 50 meV left. The size correction (after Kumagai and Oba) uses a static permittivity of 5 to 43 by axis.", "VASP then ran HSE06 on four of the defect's structures and on the perfect cell, with the atoms held. Those are the states that were stable in r²SCAN or might become so, with any other spin that lay lowest in PBEsol but that neither of the two could hold, and the hybrid hasn't tested any other charge. The valence-band top is the perfect cell's highest level, moved by r²SCAN's step from its k-point to the true top, and the gap of 1.8 eV is HSE06's by our DFT code.", "Where Nb has a partly filled d or f shell, its levels are less sure, since its structures and spins come from semilocal functionals, and a hybrid too can misplace such a shell.", "Each charge's spin was chosen at a k-point that splits degenerate levels, and in PBEsol unless another came close there, so a higher one may be the true one. Only the nearest neighbours are listed, so longer bonds may be left out.", "The remaining notes are on the crystal's structure and ground state.", "The gap in r²SCAN+rVV10 is typically 20 to 30% too narrow, by our tests."], "structure": {"cell": {"a": 3.677, "c": 11.854}, "sites": [["Zr", "2b", "1/3", "2/3", 0], ["S", "2a", 0, 0, 0.1216], ["S", "2b", "1/3", "2/3", 0.3785]], "relaxed_in": "r²SCAN+rVV10", "starting_structure": "a calculated one from the Open Quantum Materials Database"}, "values": {"host_band_gap_eV": 1.78, "stable_charges": [1, 0, -1], "transition_levels": [{"charges": "+1/0", "above_valence_band_eV": 0.97, "below_conduction_band_eV": 0.81}, {"charges": "0/-1", "above_valence_band_eV": 1.54, "below_conduction_band_eV": 0.25}]}, "ground_state": {"method": "r²SCAN+rVV10", "program": "our DFT code", "energy_above_hull_meV_per_atom": 0, "magnetic_order": "none"}, "notes_on_the_results": {"notes": ["As the Fermi level rises through the gap, the defect's charge goes from +1 to 0, then −1. (+1/0) lies 0.97 eV above the valence-band top and 0.81 eV below the conduction-band bottom. (0/−1) lies 1.54 eV above the valence-band top and 0.25 eV below the conduction-band bottom.", "Counting from the valence-band top, the study from r²SCAN+rVV10's energies, in the same gap, has (+1/0) at 1.00 eV; (0/−1) unsettled at 1.58 eV. That study's energy at a charge of 0 isn't plain r²SCAN's, whose self-interaction tends to spread a carrier. The trapped electron's energy is taken from its orbital, as calculated in the same structure without that carrier.", "At a charge of +1, it has 6 S at 2.45 to 2.52 Å, where Zr had 6 S at 2.57 Å. At a charge of 0, with one unpaired electron and 81% of the atoms' spin on one Nb, it has 6 S at 2.46 to 2.53 Å, where Zr had 6 S at 2.57 Å. At a charge of −1, with two unpaired electrons and 79% of the atoms' spin on one Nb, it has 6 S at 2.54 to 2.59 Å, where Zr had 6 S at 2.57 Å.", "With self-interaction taken out, the study in r²SCAN traps an electron 0.79 eV from the conduction-band bottom, at a charge of 0. Methods can differ by half an eV or more on such a carrier, even on one structure."], "on_the_method": {"known_error": "Twenty donors' levels were 0.13 eV from measured ones on average, but the eight deeper than 0.1 eV were 0.3 off and the worst 1.2."}}, "run_times": {"this_property": ["Our DFT code, r²SCAN single point, 2 runs (6 atoms): 6 s (72 k-points) and 8 s (400 k-points) on 4 vCPUs (AMD EPYC).", "Our DFT code, r²SCAN single point with band energies, 4 runs (6 atoms): from 6 s (72 k-points, bands at 24 k-points) to 9 s (72 k-points, bands at 64 k-points) on 4 vCPUs (AMD EPYC), summing to 30 s.", "Our DFT code, HSE06 single point with band energies (6 atoms, 192 k-points, bands at 1 k-point): 22 s on 16 vCPUs (AMD EPYC).", "Our DFT code, r²SCAN DFPT Γ-point phonons, permittivity and Born charges with their ground state (6 atoms, 192 k-points, 576-point k-mesh for the density and further k-points of its own for the field's response): 22 s on 16 vCPUs (AMD EPYC).", "pydefect, finite-size charge corrections, 18 runs: 2 to 4 s each on 4 vCPUs (AMD EPYC), summing to 54 s.", "Its runs, timed or not, include those on the perfect crystal, and the semilocal search for the defect's structures."]}}